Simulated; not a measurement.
{"formula": "Y5As4S", "space_group": "Immm", "property": "electric field gradients and quadrupole couplings", "method": {"name": "r²SCAN", "program": "dft", "known_error": "In our tests on 74 crystals, 83 quadrupole couplings of various elements lay typically 10% from the measured ones, and within 25% four times in five, though small ones can be far off."}, "notes": ["The gradients are for atoms at rest. Vzz is the tensor's principal value of largest size. A coupling is the size of eQVzz/h, for the isotope's tabulated quadrupole moment Q (Stone, IAEA, INDC(NDS)-0833, 2021). A site's number counts its element's sites in the structure's order."], "caution": "Some of these results are doubtful; see the notes after them.", "structure": {"cell": {"a": 4.084, "b": 5.764, "c": 20.393}, "sites": [["Y", "2a", 0, 0, 0], ["Y", "4i", 0, 0, 0.2002], ["Y", "4i", 0, 0, 0.3992], ["As", "4j", 0.5, 0, 0.0986], ["As", "4j", 0.5, 0, 0.3015], ["S", "2d", 0.5, 0, 0.5]], "relaxed_in": "r²SCAN", "starting_structure": "a calculated one from the Alexandria database"}, "values": {"sites": {"Y1": {"Vzz_1e21_V_per_m2": 7.38, "asymmetry": 0.0}, "Y2": {"Vzz_1e21_V_per_m2": -0.97, "asymmetry": 0.08}, "Y3": {"Vzz_1e21_V_per_m2": -3.0, "asymmetry": 0.29}, "As1": {"Vzz_1e21_V_per_m2": 0.52, "asymmetry": 0.68, "Vzz_axis": "along b (towards a neighbouring Y)", "isotope": "75As", "quadrupole_coupling_size_MHz": 3.93, "highest_NQR_line_MHz": 2.11}, "As2": {"Vzz_1e21_V_per_m2": -0.55, "asymmetry": 0.03, "Vzz_axis": "along a", "isotope": "75As", "quadrupole_coupling_size_MHz": 4.12, "highest_NQR_line_MHz": 2.06}, "S": {"Vzz_1e21_V_per_m2": 0.84, "asymmetry": 0.19, "isotope": "33S", "quadrupole_coupling_size_MHz": 1.41, "highest_NQR_line_MHz": 0.708}}}, "ground_state": {"method": "r²SCAN", "program": "dft", "energy_above_hull_meV_per_atom": 5, "magnetic_order": "none"}, "notes_on_the_results": {"notes": ["By Löwdin's projections, As1's p orbital along the axis of Vzz holds 1.37 electrons, and the two across it 1.37 each on average; As2's p orbital along the axis of Vzz holds 1.36 electrons, and the two across it 1.36 each on average. These counts move charge from anions to cations, so they compare only between sites with like neighbours, and to about 0.03 electron. In our tests an imbalance of under 0.2 electron followed the gradient poorly.", "At Y1, Y2, Y3 and S, a coarser mesh of k-points may change the gradient by up to a quarter, or by 0.04 × 10²¹ V/m² where it is small.", "The remaining notes are on the crystal's structure and ground state.", "The crystal lies 5 meV per atom above another structure of this formula, one built by analogy with a form of Y₅P₄S, in space group I4/m."]}, "run_times": {"this_property": ["r²SCAN single point with electric field gradients, 2 runs (10 atoms): 14 s (972 k-points) and 23 s (1,620 k-points) on 16 vCPUs (AMD EPYC).", "r²SCAN single point (10 atoms, 392 k-points): 30 s on 4 vCPUs (AMD EPYC).", "Together these used 12 vCPU-minutes."]}}